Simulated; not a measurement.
{"formula": "Ba3InGaSn2", "space_group": "Imm2", "property": "relaxed structure and formation energy", "method": {"name": "r²SCAN", "program": "dft", "known_error": "On alloys and other crystals with few anions or none in our tests, it missed measured formation enthalpies by 0.05 eV per atom and volumes by 1.5% on average. Its competing phases and elements may have used any of our builds. Put on one zero, their energies agreed within 0.13 meV per atom in nine of ten, but about one magnetic run in fifty ended in another state."}, "notes": ["A learned potential took the relaxation's first steps, and DFT finished it. No distortion of lower symmetry was looked for, except any that an order of spins or orbitals brings, so the crystal may be unstable against one.", "The values with spin–orbit coupling rest on a further run, with no atom moved. All the others leave it out.", "The hull is built from a list of measured and predicted phases of these elements, in the same method. Most of those were relaxed by a learned potential and then loosely by DFT, which in a few left the potential's cell as it was.", "The states at the Fermi level are averaged over about 0.1 eV.", "A label such as Ba1 counts that element's sites, in the structure's order.", "Our list of phases has no other structure of this formula, so none was compared.", "r²SCAN puts grey tin, the reference for Sn, about 0.1 eV per atom too far below white tin, the metal (against the real difference in Mehl et al., arXiv:2010.07168). So a metal's formation energy can be about 0.1 eV too high for each Sn atom, as our fit to measured intermetallics also finds, with a wide scatter. That changes its energy above the hull only where elemental Sn is a competing phase."], "structure": {"cell": {"a": 4.677, "b": 5.259, "c": 20.936}, "sites": [["Ba", "2a", 0, 0, 0], ["Ba", "2a", 0, 0, 0.3634], ["Ba", "2b", 0, 0.5, 0.6776], ["In", "2b", 0, 0.5, 0.24], ["Ga", "2b", 0, 0.5, 0.1152], ["Sn", "2a", 0, 0, 0.5435], ["Sn", "2a", 0, 0, 0.8207]], "relaxed_in": "r²SCAN", "before_relaxation": {"source": "a calculated one from the Open Quantum Materials Database", "space_group": "Imm2", "cell": {"a": 4.706, "b": 5.261, "c": 21.097}, "sites": [["Ba", "2a", 0, 0, 0], ["Ba", "2a", 0, 0, 0.3639], ["Ba", "2b", 0, 0.5, 0.678], ["In", "2b", 0, 0.5, 0.2406], ["Ga", "2b", 0, 0.5, 0.1149], ["Sn", "2a", 0, 0, 0.543], ["Sn", "2a", 0, 0, 0.822]]}}, "values": {"formation_energy_eV_per_atom": -0.737, "energy_above_hull_meV_per_atom": 15, "cohesive_energy_eV_per_atom": 3.29, "band_gap_eV": 0.0, "states_at_fermi_level_per_eV_per_atom": 0.35, "unenhanced_sommerfeld_coefficient_mJ_per_K2_per_mol_of_atoms": 0.83, "density_g_per_cm3": 5.38, "volume_Å3_per_atom": 36.79, "magnetic_order": "none", "formation_energy_with_spin_orbit_eV_per_atom": -0.74, "band_gap_with_spin_orbit_eV": 0.0, "states_at_fermi_level_with_spin_orbit_per_eV_per_atom": 0.35, "dimensions_of_bonding": 3, "is_polar": true, "nearest_neighbours_Å": {"In–Ga": 2.61, "Ga–Sn": 2.78, "In–Sn": 2.89, "Ba–Ga": 3.57, "Ba–Sn": 3.63, "Ba–In": 3.69}, "neighbours": {"Ba1": "2 Ga at 3.57 Å, 5 Sn (4 at 3.63 and 1 at 3.75 Å) and 6 Ba (2 at 4.39 and 4 at 4.53 Å)", "Ba2": "5 Sn (4 at 3.63 and 1 at 3.77 Å), 2 In at 3.69 Å and 6 Ba (4 at 4.53 and 2 at 4.54 Å)", "Ba3": "4 In at 3.75 Å, 4 Ga at 3.75 Å, 4 Sn (2 at 3.85 and 2 at 3.99 Å) and 4 Ba (2 at 4.39 and 2 at 4.54 Å)", "In": "1 Ga at 2.61 Å, 2 Sn at 2.89 Å and 6 Ba (2 at 3.69 and 4 at 3.75 Å)", "Ga": "1 In at 2.61 Å, 2 Sn at 2.78 Å and 6 Ba (2 at 3.57 and 4 at 3.75 Å)", "Sn1": "2 Ga at 2.78 Å (115° apart) and 7 Ba (4 at 3.63, 1 at 3.77 and 2 at 3.85 Å)", "Sn2": "2 In at 2.89 Å (108° apart) and 7 Ba (4 at 3.63, 1 at 3.75 and 2 at 3.99 Å)"}, "lowest_mixture_of_other_formulas": [{"formula": "Ba3Ga2Sn2", "space_group": "Immm", "share_of_atoms": 0.5, "formation_energy_eV_per_atom": -0.739, "structure_is_by_analogy": true}, {"formula": "BaSn", "space_group": "Cmcm", "share_of_atoms": 0.286, "formation_energy_eV_per_atom": -0.846, "structure_is_from": "the Materials Project"}, {"formula": "BaIn2", "space_group": "Imma", "share_of_atoms": 0.214, "formation_energy_eV_per_atom": -0.655, "structure_is_from": "the Materials Project"}], "energy_above_that_mixture_meV_per_atom": 15}, "notes_on_the_results": {"notes": ["The formation energy is relative to bcc Ba, tetragonal In, α-Ga and grey Sn.", "No moments survive from a start with parallel spins."]}, "run_times": {"relaxation_and_ground_state": ["The learned potential PET-MAD, first guess at the structure, which DFT may not use (7 atoms): 11 s on 4 vCPUs (AMD EPYC).", "r²SCAN single point, 3 runs (7 atoms): from 11 s (128 k-points, light settings) to 22 s (128 k-points, spin-polarised, light settings) on 4 vCPUs (AMD EPYC), summing to 55 s.", "r²SCAN relaxation, 2 runs (7 atoms): 17 s (160 k-points, 7 steps) and 21 s (392 k-points, 5 steps) on 16 vCPUs (AMD EPYC).", "r²SCAN single point with band energies (7 atoms, 240 k-points, bands at 157 k-points): 15 s on 16 vCPUs (AMD EPYC).", "r²SCAN single point with density of states (7 atoms, 64 k-points, 512-point k-mesh for the density of states): 34 s on 4 vCPUs (AMD EPYC).", "r²SCAN+SOC single point with density of states (7 atoms, 64 k-points, 512-point k-mesh for the density of states): 30 s on 16 vCPUs (AMD EPYC).", "Together these used 29 vCPU-minutes."]}}